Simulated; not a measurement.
{"formula": "ZnP2", "space_group": "Pna2_1", "property": "refractive index and optical absorption", "method": {"name": "r²SCAN by independent particles, moved to HSE06's gap, without excitons, local fields, phonons or spin–orbit coupling", "program": "dft", "known_error": "In our tests on 54 crystals with direct gaps over 1.2 eV, it missed the refractive index measured below the gap by 3% on average, while Abbe numbers were about a quarter too high, and absorption near the edge was often only half the measured."}, "notes": ["The onsets share the error of HSE06's gap. In our tests on 150 semiconductors to which it gave 1 to 4 eV, HSE06 missed the measured gap by 0.3 eV on average, and was up to about 1 eV too narrow in ionic ones.", "Coordinates of k are in the reciprocal axes of the conventional cell.", "The remaining notes are on the crystal's structure and ground state.", "The gap in r²SCAN is typically 20 to 30% too narrow, by our tests."], "caution": "Some of these results are doubtful; see the notes after them.", "values": {"refractive_index_at_long_wavelengths": 2.93, "electronic_permittivity": 8.56, "refractive_index_at_589_nm": 3.21, "refractive_index_at_589_nm_by_polarisation": {"along a": 3.14, "along b": 3.24, "along c": 3.26}, "birefringence_at_long_wavelengths": 0.083, "birefringence_at_589_nm": 0.111, "abbe_number": null, "onset_of_direct_absorption_at_1_per_μm_eV": 2.67, "onset_above_band_gap_eV": 0.5, "onset_of_direct_absorption_at_10_per_μm_eV": 3.02, "direct_absorption_at_589_nm_per_μm": 0, "efficiency_of_an_ideal_solar_cell_0.5_μm_thick_by_direct_absorption_percent": 7.6}, "measured": ["Measured on ZnP2 (P41212): refractive index 3.28 (single crystal, at 632.8 nm, in the basal plane, 293 K).", "Measured on ZnP2 (P41212): refractive index 3.115 (single crystal, at 632.8 nm, along c, 293 K)."], "structure": {"cell": {"a": 9.228, "b": 5.107, "c": 5.005}, "sites": [["Zn", "4a", 0.1482, 0.0968, 0], ["P", "4a", 0.0035, 0.7416, 0.156], ["P", "4a", 0.1319, 0.4305, 0.3354]], "relaxed_in": "r²SCAN", "starting_structure": "a calculated one from the Alexandria database"}, "ground_state": {"method": "r²SCAN", "program": "dft", "energy_above_hull_meV_per_atom": 0, "magnetic_order": "none"}, "notes_on_the_results": {"notes": ["Every transition is moved up by 0.53 eV, which makes the least direct gap 2.55 eV, as in HSE06. The band gap in HSE06 is 2.17 eV, and without phonons nothing is absorbed between the two.", "The transition across r²SCAN's least direct gap, at a point near k = (0, 0.17, 0), is forbidden or nearly so: its Kane energy 2|p|²/m is under 0.01 eV. The first transition at that point whose mean Kane energy is 1 eV or more lies 1.49 eV higher.", "The polarisations' onsets lie close together: their spread, from where one reaches 1 per μm to where all do, is 0.01 eV.", "Up to 10 eV, the mean ε₂, smoothed, has a peak of 16 at 5.0 eV.", "The mean index rises by 0.3112 from 656 to 486 nm, for an Abbe number of 7.1, which doesn't count, since the crystal absorbs at or near those wavelengths.", "Sunlight (AM1.5G) offers 11.1 mA/cm² above the band gap of 2.17 eV, of which a film 500 nm thick on a mirror, with no reflection at its front, absorbs 4.5. With only the radiative loss of a perfect absorber with that gap, a film's efficiency would be 7.6%. That counts only direct absorption. With so indirect a gap a real film also absorbs with a phonon's help, as silicon does, and could be far more efficient."]}, "run_times": {"this_property": ["HSE06 single point with band energies (12 atoms, 75 k-points, bands at 7 k-points): 82 s on 16 vCPUs (AMD EPYC).", "r²SCAN single point with independent-particle optics, 2 runs (12 atoms, 64 k-points): 14 s (1 k-point for the optics, 20 empty bands) and 4.2 min (46 empty bands) on 4 vCPUs (AMD EPYC).", "Together these used 39 vCPU-minutes."]}}